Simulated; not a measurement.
{"film": "amorphous In–Ga–Zn oxide (In:Ga:Zn = 4:1:1)", "defect": "one H in an oxygen vacancy", "method": "Plane-wave PAW DFT in VASP 6.6.1, with the potentials In_d, Ga_d_GW, Zn, O and H, at 450 eV, in a periodic amorphous cell of about 72 metal atoms, made self-consistent at the one k-point (¼, ¼, ¼). Each run begins with a rough one in PBEsol, which in a charged cell gives a BRMIX warning, as it starts from neutral atoms. Every run is a single point at a structure that r²SCAN relaxed in our DFT code, in a cell that a learned potential had quenched. A defect's structure is a minimum from a search about one site. It needn't be the lowest there, nor its charge the stable one. The cell has one defect for about 100 O, and a uniform background cancels any charge. Its O are matched to the perfect film's by the least movement, which also names any vacant site, and a distance from the defect is from the nearest of that site and its H. r²SCAN and LAK are meta-GGAs, and HSE06 is a screened hybrid. A quadrupole coupling, as NMR sees it, is C_Q = eQV_zz/h, where V_zz is the largest principal value in size of the electric field gradient at the nucleus, with the atoms at rest and no spin. η is that tensor's asymmetry, from 0 to 1, and near 1 the sign of C_Q means little. Q is 2.85783 for ²H, −25.58 for ¹⁷O, 772 for ¹¹⁵In, 107 for ⁷¹Ga and 122 for ⁶⁷Zn, in mb (Pyykkö, Mol. Phys. 116, 1328, 2018), the last good to 8%. The cores are frozen, so their polarisation is left out. The atoms described are any H, any hydroxyl's O, the nearest metal to any H on metal and, where electrons are trapped, the nearby metal or pair of metals whose spheres gain most s electrons in r²SCAN. Beside an H, those must also match the metals that hold the electrons in our DFT code. If that leaves no O or no metal, the most changed one is added, which is that within 4 Å whose 1s level the defect moves most, up or down. In, Ga and Zn count as bonded to O within 2.65, 2.35 and 2.5 Å, and to H within 2.45, 2.2 and 2.25, and H to O within 1.3.", "film's_making": "The film is modelled by 7 cubic, periodic and stoichiometric cells of 174 atoms, with no surface and no hydrogen of their own. A learned potential cooled each from a melt, at 10 K/ps from 1,900 to 700 K, at no pressure. 1 more of this film's cells was dropped for beginning to crystallise. r²SCAN relaxed the cells to zero pressure, though a cube keeps a shear stress of about 1 GPa, and aged them: it put a vacancy (neutral, and +2) or a proton at each O, or a hydride beside each metal atom, relaxed, undid that and relaxed again, and kept any form that was over 0.04 eV lower with no O–O or metal–metal bond. A wider search can still find lower ones. A sputtered or ALD film isn't made so, and its structure may differ.", "known_errors": "Against PySCF's r²SCAN with all electrons in 11 small molecules, the gradients at In, Ga and Zn were on average 10 to 12% too small with the usual potentials, and 2 to 4% with semicore ones, which free the next s and p shells. With either they were about 4% too small at O, and 3% too large at H. In four cells of amorphous InGaZnO₄, semicore potentials raised In's by 10%, Ga's by 9% and Zn's by 4%. No value here is corrected for that. In five defects' cells with the usual potentials, a cutoff of 600 eV or four k-points moved an element's in r²SCAN by under 1% on average. No larger cell was tried, and no second code has repeated a film.", "lab_check": "Against seven measured couplings of Zn, Ga and O in crystalline oxides and hydroxides, r²SCAN's median miss was 20%, which misses our bar of 15%, LAK's 20% and HSE06's 18%. r²SCAN's were 20 to 26% too small at three Ga, 43% at the one Zn, and up to 17% too large at three O. With semicore potentials, which we tried afterwards, its median miss was 18%. We found none at In or H, or in a film.", "series": "Quadrupole couplings: single H atoms in oxygen vacancies in amorphous In–Ga–Zn oxide (In:Ga:Zn = 4:1:1)", "cell": {"name": "cell 4, site 168", "atoms_with_no_defect": "In48 Ga12 Zn12 O102", "side_Å": 13.05, "film's_density_g/cm³": 6.37}, "charge": "−1", "hydrogen_is": "H on metal", "metals_about_the_vacant_site_in_the_perfect_film": "In2GaZn", "atoms_within_4_Å_of_the_defect_or_described_below,_by_their_numbers_in_this_cell,_xyz_in_Å": "the vacant site: 0.77 1.80 2.98; H 173: 0.00 0.00 0.00; Zn 70: -1.18 0.22 -1.25; Ga 50: 1.23 -1.22 0.13; Zn 60: 2.19 1.10 2.21; In 0: -0.16 2.05 1.49; O 146: -0.85 0.20 2.41; In 38: -1.60 -1.41 1.21; O 72: 2.49 0.20 0.28; Zn 67: 0.77 4.24 3.68; O 126: -1.63 2.02 -0.14; O 96: 1.25 -1.56 -1.68; O 120: -1.62 -1.74 -1.08; O 168: 0.28 -2.33 1.26; In 2: 0.23 -0.60 4.03; O 85: 2.14 -0.65 3.07; O 92: -1.16 3.73 2.24; O 136: -0.44 1.35 -2.60; O 164: -0.74 3.75 4.76; In 21: 2.48 1.97 -0.84; O 140: 3.95 1.89 2.16; O 171: 0.99 3.30 -0.25; In 8: -0.83 2.19 6.06; O 100: -0.78 0.16 5.75; O 139: -3.48 -0.52 0.66; Ga 49: -2.40 3.34 3.65; O 109: 1.46 5.35 2.30; O 138: 1.80 -0.43 5.76; In 10: -0.37 -2.60 -2.63; O 80: 2.72 -2.49 0.65; In 40: -0.65 3.30 -1.70; O 121: -3.20 0.40 -1.99; O 90: 3.83 2.44 5.19; In 1: 2.11 -0.63 -3.22; In 42: -3.67 1.56 -0.17; O 152: 2.06 4.97 5.03", "about_this_form": ["A wider search in r²SCAN has since found a lower form at this site and charge.", "In r²SCAN this form's highest filled level lies over the conduction edge or within 0.3 eV of it, so in a larger cell the band may take its electrons.", "Its H is bonded as at charge +1, and metals nearby trap the two further electrons. Except in Ga-rich films with no In, such forms nearly always lie over their site's form at +1 in HSE06, even with the Fermi level at the conduction edge."], "nuclei": [{"nucleus": "²H of atom 173", "is": "an H on metal", "neighbours_(and_how_many_O_each_metal_has)": "Zn at 1.73 Å (4 O), Ga at 1.74 Å (4 O); nearest O at 2.52 and 2.57 Å", "C_Q_MHz": {"r²SCAN": 0.051, "LAK": 0.053, "HSE06": 0.054}, "η": {"r²SCAN": 0.32, "LAK": 0.33, "HSE06": 0.31}}, {"nucleus": "¹⁷O of atom 146", "is": "the most changed O within 4 Å", "neighbours_(and_how_many_O_each_metal_has)": "In at 2.10 Å (5 O), In at 2.15 Å (5 O), In at 2.18 Å (4 O)", "from_the_defect_Å": 2.34, "in_the_perfect_film": "Ga at 1.98 Å (6 O), Zn at 2.05 Å (5 O), In at 2.11 Å (5 O), In at 2.21 Å (6 O)", "moved_from_there_Å": 1.91, "in_the_perfect_film_in_r²SCAN": {"C_Q_MHz": -2.54, "η": 0.24}, "C_Q_MHz": {"r²SCAN": 5.78, "LAK": 5.45, "HSE06": 6.16}, "η": {"r²SCAN": 0.18, "LAK": 0.2, "HSE06": 0.2}}, {"nucleus": "⁶⁷Zn of atom 70", "is": "the nearest metal to an H on metal", "neighbours": "O at 1.91, 2.02, 2.16 and 2.16 Å; H at 1.73 Å; nearest metal In at 2.98 Å", "from_the_defect_Å": 1.73, "in_the_perfect_film": "O at 1.92, 2.03, 2.05, 2.25 and 2.28 Å; nearest metal In at 2.93 Å", "moved_from_there_Å": 0.38, "in_the_perfect_film_in_r²SCAN": {"C_Q_MHz": -25.5, "η": 0.82}, "C_Q_MHz": {"r²SCAN": 19.1, "LAK": 19.6, "HSE06": 19.6}, "η": {"r²SCAN": 0.89, "LAK": 0.88, "HSE06": 0.91}}, {"nucleus": "¹¹⁵In of atom 0", "is": "a metal with a share of the trapped electrons", "neighbours": "O at 2.09, 2.18, 2.19 and 2.43 Å; nearest metal Zn at 2.64 Å", "from_the_defect_Å": 1.78, "in_the_perfect_film": "O at 2.10, 2.11, 2.11, 2.15 and 2.22 Å; nearest metal Zn at 3.03 Å", "moved_from_there_Å": 0.39, "s_electrons_gained_in_r²SCAN": 0.1, "in_the_perfect_film_in_r²SCAN": {"C_Q_MHz": 331, "η": 0.07}, "C_Q_MHz": {"r²SCAN": -258, "LAK": -268, "HSE06": -274}, "η": {"r²SCAN": 0.71, "LAK": 0.69, "HSE06": 0.72}}, {"nucleus": "⁶⁷Zn of atom 60", "is": "a metal with a share of the trapped electrons", "neighbours": "O at 1.93, 1.94 and 2.15 Å; nearest metal In at 2.64 Å", "from_the_defect_Å": 1.76, "in_the_perfect_film": "O at 1.87, 1.95, 1.96 and 2.09 Å; nearest metal In at 2.94 Å", "moved_from_there_Å": 0.22, "s_electrons_gained_in_r²SCAN": 0.05, "in_the_perfect_film_in_r²SCAN": {"C_Q_MHz": 33.3, "η": 0.69}, "C_Q_MHz": {"r²SCAN": 23.3, "LAK": 24.5, "HSE06": 24.6}, "η": {"r²SCAN": 0.42, "LAK": 0.33, "HSE06": 0.32}}], "other_atoms_within_4_Å": {"columns": "the atom (and its neighbours), its distance from the defect in Å, C_Q in MHz in the perfect film in r²SCAN, the same here in r²SCAN, LAK and HSE06, and η here in r²SCAN", "rows": ["Ga 50 (4 O and 1 H, was 6 O) 1.74 13.9 -18.2 -18.2 -19.1 0.25", "In 38 (5 O, was 6 O) 2.46 247 308 306 320 0.29", "O 72 (In2GaZn) 2.52 -2.81 2.86 2.69 3.00 0.92", "Zn 67 (4 O) 2.54 -26.9 43.8 44.2 43.8 0.68", "O 126 (In3Zn) 2.60 3.62 -3.22 -3.04 -3.42 0.62", "O 96 (In2Ga, was In2GaZn) 2.61 -4.26 4.85 4.46 5.11 0.74", "O 120 (In3Zn) 2.61 1.92 2.38 2.22 2.55 0.34", "O 168 (In2Ga, was In3Ga) 2.66 3.04 3.66 3.40 3.84 0.29", "In 2 (5 O, was 6 O) 2.67 -329 205 203 216 0.07", "O 85 (In2Zn2, was In2GaZn) 2.80 2.22 2.96 2.80 3.03 0.76", "O 92 (InGaZn2) 2.82 2.32 3.52 3.38 3.56 0.16", "O 136 (In2GaZn) 2.96 2.94 2.54 2.35 2.68 0.83", "O 164 (In2GaZn) 3.04 1.48 2.21 2.10 2.29 0.77", "In 21 (4 O) 3.28 -149 -160 -156 -169 0.38", "O 140 (InGaZn) 3.29 6.25 5.86 5.48 6.03 0.51", "O 171 (In3Zn) 3.46 1.45 2.43 2.38 2.71 0.67", "In 8 (5 O) 3.50 -208 -239 -238 -251 0.82", "O 100 (In3Zn) 3.56 4.12 2.86 2.76 2.96 0.50", "O 139 (In4) 3.58 2.51 2.34 2.13 2.47 0.70", "Ga 49 (5 O) 3.59 14.1 15.6 15.7 16.1 0.48", "O 109 (In2Zn2) 3.68 2.04 1.92 1.81 2.01 0.40", "O 138 (In3Zn, was In2Zn) 3.71 4.13 -3.13 -3.04 -3.28 0.49", "In 10 (6 O) 3.72 -151 159 157 166 0.77", "O 80 (In3Ga) 3.75 -3.83 -3.35 -3.11 -3.56 0.44", "In 40 (6 O) 3.77 -159 -167 -165 -175 0.56", "O 121 (In3Zn) 3.79 2.62 2.85 2.63 3.06 0.93", "O 90 (In2Ga) 3.84 4.95 4.94 4.67 5.09 0.41", "In 1 (5 O) 3.90 -225 -221 -220 -235 0.44", "In 42 (5 O) 3.99 -194 -258 -255 -273 0.86", "O 152 (InGaZn, was In2Ga) 4.00 3.27 4.93 4.61 5.12 0.53"]}, "run_times": ["r²SCAN ground state, with core levels and field gradients, in VASP, 2 runs (174 atoms): 636 to 749 s each on 16 vCPUs (AMD EPYC, Intel Xeon).", "LAK ground state, with core levels and field gradients, in VASP (174 atoms): 679 s on 16 vCPUs (AMD EPYC).", "HSE06 ground state, with core levels and field gradients, in VASP (174 atoms): 2,878 s on 16 vCPUs (Intel Xeon)."]}